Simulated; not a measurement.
{"formula": "Au4ZnIn", "space_group": "P2_1/m", "property": "Bader charges", "method": {"name": "r²SCAN, with Bader's analysis of the density", "program": "our DFT code", "known_error": "In our tests on over 100 crystals, our DFT code's and VASP's mean charges of an element differed by 0.01 e in the median, and by about 0.3 e at most, in perchlorates, where our DFT code's match a calculation with all the electrons."}, "notes": ["Sites are numbered by element in the order of the structure's list, and are given only where an element's atoms differ by 0.05 e or more.", "A Bader charge is not an oxidation state: in a salt it's usually smaller, and in an alloy it also counts how the atoms share the space.", "Our own script averages the atoms' charges, and gives any maximum of the density on a bond between two like atoms of a non-metal or metalloid to those atoms.", "Electrons between the atoms, as in an electride, count as an atom's unless the density has a maximum there.", "The values leave out spin–orbit coupling."], "structure": {"cell": {"a": 5.254, "b": 5.696, "c": 7.515, "beta": 106.59}, "sites": [["Au", "2e", 0.1319, 0.25, 0.3582], ["Au", "2e", 0.2006, 0.25, 0.9971], ["Au", "4f", 0.396, 0.001, 0.7099], ["Zn", "2e", 0.7202, 0.25, 0.0153], ["In", "2e", 0.8504, 0.25, 0.6405]], "relaxed_in": "r²SCAN", "starting_structure": "a calculated one from the Alexandria database"}, "values": {"mean_charges_e": {"Au": -0.37, "Zn": 0.62, "In": 0.87}, "charges_of_unlike_sites_e": {"Au1": -0.36, "Au2": -0.44, "Au3": -0.35}, "mean_basin_volumes_Å3": {"Au": 20.0, "Zn": 11.8, "In": 16.1}}, "ground_state": {"method": "r²SCAN", "program": "our DFT code", "energy_above_hull_meV_per_atom": 51, "magnetic_order": "none"}, "run_times": {"this_property": ["Our DFT code, r²SCAN single point with Bader charges (12 atoms, 400 k-points): 14 s on 16 vCPUs (AMD EPYC)."]}}